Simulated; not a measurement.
{"series": "Splitting the dimer of M(SH)3, in the gas", "what_changes": "the central atom, M", "about": "These values are gathered from the members' own records, and the series may have further members that aren't given here. A pair of members is compared in the methods that have both. The methods disagree on it if two put it in opposite orders, each by more than any stated margin, and it's otherwise too close to tell if one is within that margin. Signs are counted likewise. A percentage is null where the mean size is within the margin. Agreement between methods doesn't show that they're right.", "quantities": [{"quantity": "the reaction's enthalpy at 298 K, in kJ/mol", "methods_and_checks": ["Single points, in Gaussian bases, on PBE0-D3(BJ) structures, with shared vibrational and spin–orbit terms. CCSD(T) is in a triple-zeta basis, with MP2's correction to quadruple zeta. A member may never have been made. The check that follows covers only the members that are marked as within it. On 20 measured enthalpies of splitting dimers (halides of Li, Na, K, Al, Ga, In, Sn and Fe, and Al2Me6), ωB97M-V is off by a mean of 5 kJ/mol (3.1%), and passes the marks that were set beforehand."], "members": [{"member": "Sc(SH)3", "note": "The dimer is bridged by 4 SH.", "ωB97M-V": 223.3, "PBE0-D3(BJ)": 236.9, "r²SCAN-D4": 217.0, "ωB97M(2)": 238.5, "CCSD(T)": 242.5}, {"member": "Y(SH)3", "note": "The dimer is bridged by 4 SH.", "ωB97M-V": 271.2, "PBE0-D3(BJ)": 273.5, "r²SCAN-D4": 260.3, "ωB97M(2)": 280.0, "CCSD(T)": 278.2}, {"member": "La(SH)3", "note": "The dimer is bridged by 4 SH.", "ωB97M-V": 273.4, "PBE0-D3(BJ)": 266.5, "r²SCAN-D4": 253.7, "ωB97M(2)": 283.7, "CCSD(T)": 280.3}, {"member": "B(SH)3", "note": "The lowest dimer found is a loose pair, with no bonded bridge.", "ωB97M-V": 14.1, "PBE0-D3(BJ)": 15.5, "r²SCAN-D4": 11.2, "ωB97M(2)": 12.0, "CCSD(T)": 12.4}, {"member": "Al(SH)3", "note": "The dimer is bridged by 2 SH.", "ωB97M-V": 139.1, "PBE0-D3(BJ)": 154.3, "r²SCAN-D4": 140.6, "ωB97M(2)": 136.9, "CCSD(T)": 134.8}, {"member": "Ga(SH)3", "note": "The dimer is bridged by 2 SH.", "ωB97M-V": 88.3, "PBE0-D3(BJ)": 100.2, "r²SCAN-D4": 91.0, "ωB97M(2)": 90.6, "CCSD(T)": 89.3}, {"member": "In(SH)3", "note": "The dimer is bridged by 2 SH.", "ωB97M-V": 114.6, "PBE0-D3(BJ)": 119.5, "r²SCAN-D4": 115.5, "ωB97M(2)": 117.3, "CCSD(T)": 114.4}], "agreement": {"margin": 4.0, "all methods": {"on_each_member's_sign": {"agree": 7, "disagree": 0}, "on_each_pair's_order": {"agree": 20, "disagree": 0, "too_close_to_tell": 1}}, "PBE0-D3(BJ) against ωB97M-V": {"on_each_member's_sign": {"agree": 7, "disagree": 0}, "on_each_pair's_order": {"agree": 20, "disagree": 0, "too_close_to_tell": 1}, "mean_difference": 6.06, "mean_absolute_difference_as_percent_of_the_mean_size": 5.0, "mean_absolute_difference_in_changes_between_members_as_percent_of_their_mean_size": 8.0}, "r²SCAN-D4 against ωB97M-V": {"on_each_member's_sign": {"agree": 7, "disagree": 0}, "on_each_pair's_order": {"agree": 20, "disagree": 0, "too_close_to_tell": 1}, "mean_difference": -4.96, "mean_absolute_difference_as_percent_of_the_mean_size": 4.0, "mean_absolute_difference_in_changes_between_members_as_percent_of_their_mean_size": 7.9}, "ωB97M(2) against ωB97M-V": {"on_each_member's_sign": {"agree": 7, "disagree": 0}, "on_each_pair's_order": {"agree": 20, "disagree": 0, "too_close_to_tell": 1}, "mean_difference": 5.0, "mean_absolute_difference_as_percent_of_the_mean_size": 3.9, "mean_absolute_difference_in_changes_between_members_as_percent_of_their_mean_size": 6.7}, "CCSD(T) against ωB97M-V": {"on_each_member's_sign": {"agree": 7, "disagree": 0}, "on_each_pair's_order": {"agree": 20, "disagree": 0, "too_close_to_tell": 1}, "mean_difference": 3.99, "mean_absolute_difference_as_percent_of_the_mean_size": 3.6, "mean_absolute_difference_in_changes_between_members_as_percent_of_their_mean_size": 7.6}}}]}